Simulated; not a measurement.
{"formula": "Y5CN4", "space_group": "R-3m", "property": "band gap", "method": {"name": "HSE06, without phonons or spin–orbit coupling", "program": "dft", "known_error": "In our tests HSE06 left no gap in two magnets that are measured to have one of about 1 eV or more."}, "notes": ["The calculation keeps the crystal's symmetry, so it could miss a gap that needs orbitals or charges to order, or atoms to pair.", "The remaining notes are on the crystal's structure and ground state.", "r²SCAN can give a metal moments that are too large, or that the real one lacks, and can choose the wrong order."], "caution": "Some of these results are doubtful; see the notes after them.", "structure": {"cell": {"a": 3.475, "c": 43.175}, "sites": [["Y", "3a", 0, 0, 0], ["Y", "6c", 0, 0, 0.2026], ["Y", "6c", 0, 0, 0.3987], ["C", "3b", 0, 0, 0.5], ["N", "6c", 0, 0, 0.0979], ["N", "6c", 0, 0, 0.3007]], "relaxed_in": "r²SCAN", "starting_structure": "a calculated one from the Alexandria database"}, "values": {"band_gap_eV": 0.0}, "ground_state": {"method": "r²SCAN", "program": "dft", "energy_above_hull_meV_per_atom": 93, "band_gap_eV": 0.0, "magnetic_order": "antiferromagnetic", "kind_of_order_is_decided_in_this_method": false}, "notes_on_the_results": {"notes": ["The moments change markedly in HSE06: one on C is 0.07 μB, against 0.56 μB in r²SCAN.", "The remaining notes are on the crystal's structure and ground state.", "The magnetic order is undecided, since the lowest states are too close to rank with confidence."]}, "run_times": {"this_property": ["HSE06 single point with band energies (20 atoms, 64 k-points, bands at 3 k-points, spin-polarised): 4.3 min on 16 vCPUs (AMD EPYC)."]}}